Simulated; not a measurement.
{"conductor": "Pd2Al3 (D513)", "space_group": "P-3m1 (164)", "shape": "a free-standing (0001) film with both faces ending in Al that, as cut, lies 1.02 Å above the next layer, of Pd", "atoms_in_the_bare_cut's_repeat": "Al12Pd8", "nominal_thickness_nm_at_r²SCAN's_lattice": 2.06, "series": ["The (0001) films of Pd2Al3 (D513) with both faces ending in Al that, as cut, lies 1.02 Å above the next layer, of Pd", "Conductors' bare films of about 1.8 nm in thickness"], "about": "The ballistic conductance counts the channels that are open along the current, with the atoms at rest. It's the most that this perfect periodic structure could pass, with ideal contacts, and isn't a resistivity: a real line conducts far less once it's longer than a mean free path, and roughness can scatter its surface's states most.", "method": "Plane-wave PAW DFT in VASP, in r²SCAN, PBEsol, RPBE and PBEsol+SOC, at 450 eV, with the datasets Al and Pd, about 15 Å of vacuum and no dipole correction. The structure is r²SCAN's, and in PBEsol and RPBE it's scaled evenly to that method's own bulk volume, without being relaxed again. PBEsol+SOC adds spin–orbit coupling to PBEsol's converged potential, without further self-consistency. The self-consistent run, which gives the work function, has a Gaussian smearing of 0.06 eV, and k-points that span 60 Å or more. In its fixed potential we took the bands and their slopes at 448 k-points in r²SCAN, on a mesh that is 3 times as fine near the Fermi level. Our own script then continued each level linearly across its cell of that mesh, found the chemical potential at 300 K, and averaged the number of open channels over the electrons' energies. The bulk's values are calculated likewise, along the same direction. The nominal thickness is that of a layer that holds the conductor's atoms at the bulk's mean volume for an atom. The excess energy is at 0 K, over as much of the bulk crystal as its atoms make. 1 fΩ m² is 10⁻¹⁵ Ω m², and one quantum is 77.5 µS.", "structure_found_by": "It's a flat cut through the crystal. It keeps r²SCAN's bulk lattice along its plane, in the shortest repeat. PBEsol relaxed all its atoms, both as cut and from a shaken start with no symmetry. The shaken one ended no lower, to within 7 meV, so r²SCAN then relaxed the other. Longer repeats and other packings weren't searched, so it needn't be the lowest form, and a real film might reconstruct or break up. r²SCAN's relaxation has 0.1 eV of smearing, and k-points that span 40 Å or more. With those it also tried a start with parallel moments and one with mixed signs. No moment of 0.1 μB stayed that lowers the cell by 3 meV, so the final runs start with no spin.", "tests": "Our sums gave free electrons' exact conductance within 1% in one, two and three dimensions, but they can miscount at a node or a small gap, usually upwards, unless the mesh there is very fine. Several metals' bulk conductances are within about 1% of those that a second code, our DFT code, gave by another method, and CoSi's and CuAl2's within 3%. A finer mesh moved most tested bulks' by at most about 1%. In seven films, of Cu, Ru, Mo, NiAl, MoP, CoSi and NbAs, a cutoff of 600 eV, 5 Å more vacuum, denser k-points or a finer mesh for the bands moved r²SCAN's conductance by at most 1.1%, its excess energy by 0.4% and its work function by 0.03 eV (0.7%). ", "lab_check": "The conductance hasn't been checked against measurements. The work functions missed our check, on 24 clean faces of ten elements, in films of 1.5 nm or more, against Derry, Kern and Worth's recommended values (as arXiv:1902.07811 quotes them). On average r²SCAN's were 0.28 eV (5.9%) off, PBEsol's 0.20 eV (4.2%) and RPBE's 0.41 eV (8.7%), mostly too low, where our mark was 5%. Their changes between faces were 38 to 43% off, against a mark of 35%, though about 89% had the right sign.", "results": {"r²SCAN": {"ballistic_conductance_along": {"[11-20]": {"in_quanta_of_2e2_over_h_per_nm_of_width": 13.6, "per_area_of_the_cross_section_per_fOhm_m2": 0.511, "the_bulk's_per_fOhm_m2": 0.538, "over_the_bulk's": 0.949, "quanta_with_the_chemical_potential_shifted_by_eV": {"-0.2": 14.2, "-0.1": 13.6, "+0.1": 13.5, "+0.2": 13.6}, "conductivity_over_the_bulk's_if_all_states_had_one_lifetime": 0.971}, "[1-100]": {"in_quanta_of_2e2_over_h_per_nm_of_width": 13.6, "per_area_of_the_cross_section_per_fOhm_m2": 0.511, "the_bulk's_per_fOhm_m2": 0.548, "over_the_bulk's": 0.934, "quanta_with_the_chemical_potential_shifted_by_eV": {"-0.2": 14.3, "-0.1": 13.7, "+0.1": 13.5, "+0.2": 13.5}, "conductivity_over_the_bulk's_if_all_states_had_one_lifetime": 0.971}}, "density_of_states_at_the_chemical_potential_per_eV_and_atom_of_the_conductor": 0.188, "the_bulk's_density_of_states": 0.22, "work_function_eV": 4.36, "excess_energy_eV_per_atom": 0.152, "excess_energy_per_nominal_surface_J_m2": 1.58}, "PBEsol": {"lengths_scaled_by": 0.9976, "ballistic_conductance_along": {"[11-20]": {"in_quanta_of_2e2_over_h_per_nm_of_width": 14.0, "per_area_of_the_cross_section_per_fOhm_m2": 0.525, "the_bulk's_per_fOhm_m2": 0.558, "over_the_bulk's": 0.941, "quanta_with_the_chemical_potential_shifted_by_eV": {"-0.2": 14.9, "-0.1": 14.1, "+0.1": 13.9, "+0.2": 14.0}, "conductivity_over_the_bulk's_if_all_states_had_one_lifetime": 0.963}, "[1-100]": {"in_quanta_of_2e2_over_h_per_nm_of_width": 14.0, "per_area_of_the_cross_section_per_fOhm_m2": 0.528, "the_bulk's_per_fOhm_m2": 0.57, "over_the_bulk's": 0.926, "quanta_with_the_chemical_potential_shifted_by_eV": {"-0.2": 15.0, "-0.1": 14.2, "+0.1": 13.9, "+0.2": 14.0}, "conductivity_over_the_bulk's_if_all_states_had_one_lifetime": 0.963}}, "density_of_states_at_the_chemical_potential_per_eV_and_atom_of_the_conductor": 0.202, "the_bulk's_density_of_states": 0.239, "work_function_eV": 4.33, "excess_energy_eV_per_atom": 0.152, "excess_energy_per_nominal_surface_J_m2": 1.59}, "RPBE": {"lengths_scaled_by": 1.014, "ballistic_conductance_along": {"[11-20]": {"in_quanta_of_2e2_over_h_per_nm_of_width": 13.8, "per_area_of_the_cross_section_per_fOhm_m2": 0.512, "the_bulk's_per_fOhm_m2": 0.546, "over_the_bulk's": 0.938, "quanta_with_the_chemical_potential_shifted_by_eV": {"-0.2": 15.4, "-0.1": 14.0, "+0.1": 13.8, "+0.2": 14.0}, "conductivity_over_the_bulk's_if_all_states_had_one_lifetime": 0.954}, "[1-100]": {"in_quanta_of_2e2_over_h_per_nm_of_width": 13.9, "per_area_of_the_cross_section_per_fOhm_m2": 0.516, "the_bulk's_per_fOhm_m2": 0.56, "over_the_bulk's": 0.921, "quanta_with_the_chemical_potential_shifted_by_eV": {"-0.2": 15.5, "-0.1": 14.1, "+0.1": 13.9, "+0.2": 13.9}, "conductivity_over_the_bulk's_if_all_states_had_one_lifetime": 0.954}}, "density_of_states_at_the_chemical_potential_per_eV_and_atom_of_the_conductor": 0.212, "the_bulk's_density_of_states": 0.251, "work_function_eV": 4.21, "excess_energy_eV_per_atom": 0.13, "excess_energy_per_nominal_surface_J_m2": 1.31}, "PBEsol+SOC": {"lengths_scaled_by": 0.9976, "ballistic_conductance_along": {"[11-20]": {"in_quanta_of_2e2_over_h_per_nm_of_width": 13.9, "per_area_of_the_cross_section_per_fOhm_m2": 0.524, "the_bulk's_per_fOhm_m2": 0.555, "over_the_bulk's": 0.943, "quanta_with_the_chemical_potential_shifted_by_eV": {"-0.2": 14.8, "-0.1": 14.0, "+0.1": 13.9, "+0.2": 14.0}, "conductivity_over_the_bulk's_if_all_states_had_one_lifetime": 0.968}, "[1-100]": {"in_quanta_of_2e2_over_h_per_nm_of_width": 14.0, "per_area_of_the_cross_section_per_fOhm_m2": 0.526, "the_bulk's_per_fOhm_m2": 0.567, "over_the_bulk's": 0.929, "quanta_with_the_chemical_potential_shifted_by_eV": {"-0.2": 14.9, "-0.1": 14.1, "+0.1": 13.9, "+0.2": 14.0}, "conductivity_over_the_bulk's_if_all_states_had_one_lifetime": 0.968}}, "density_of_states_at_the_chemical_potential_per_eV_and_atom_of_the_conductor": 0.203, "the_bulk's_density_of_states": 0.239}}, "agreement_on_the_conductance_per_area": {"[11-20]": {"range_across_methods_as_percent_of_their_mean": 3, "it_is": "below the bulk's in every method"}, "[1-100]": {"range_across_methods_as_percent_of_their_mean": 3, "it_is": "below the bulk's in every method"}}, "inside_the_film": {"about": "In r²SCAN. The shares of the conductance along [11-20] weigh each state by its projections on the atoms' spheres, which favour d orbitals.", "layers": 20, "spacings_of_the_top_layers_in_the_bulk_and_here_A": [[1.016, 0.868], [0.811, 0.739], [0.811, 0.965]], "percent_of_the_conductance_by_layer_from_the_top": [["Al", 1.8], ["Pd", 9.1], ["Al", 1.9], ["Pd", 9.5], ["Al", 1.7], ["Al", 1.9], ["Pd", 10.2], ["Al", 1.8], ["Pd", 10.0], ["Al", 2.0], ["Al", 2.0], ["Pd", 10.0], ["Al", 1.8], ["Pd", 10.2], ["Al", 1.9], ["Al", 1.7], ["Pd", 9.5], ["Al", 1.9], ["Pd", 9.1], ["Al", 1.8]]}, "structure_in_r²SCAN": {"repeat_A": [[4.2184, 0.0, 0.0], [2.1092, 3.6533, 0.0]], "currents'_directions": {"[11-20]": [1.0, 0.0, 0.0], "[1-100]": [0.0, -1.0, 0.0]}, "atoms_A": [["Al", 6.328, 1.218, 7.59], ["Pd", 2.109, -1.218, 8.458], ["Al", 4.218, 0.0, 9.197], ["Pd", 6.328, 1.218, 10.162], ["Al", 2.109, -1.218, 11.103], ["Al", 6.328, 1.218, 12.648], ["Pd", 2.109, -1.218, 13.656], ["Al", 4.218, 0.0, 14.476], ["Pd", 6.328, 1.218, 15.276], ["Al", 2.109, -1.218, 16.298], ["Al", 6.328, 1.218, 17.802], ["Pd", 2.109, -1.218, 18.824], ["Al", 4.218, 0.0, 19.624], ["Pd", 6.328, 1.218, 20.444], ["Al", 2.109, -1.218, 21.452], ["Al", 6.328, 1.218, 22.997], ["Pd", 2.109, -1.218, 23.938], ["Al", 4.218, 0.0, 24.903], ["Pd", 6.328, 1.218, 25.642], ["Al", 2.109, -1.218, 26.51]]}, "run_times": ["r²SCAN relaxation of a bulk crystal, in VASP, 2 runs (5 atoms): 88 to 93 s each on 16 vCPUs (AMD EPYC, Intel Xeon).", "r²SCAN bands of a bulk crystal, in VASP (5 atoms): 320 s on 32 vCPUs (AMD EPYC).", "PBEsol relaxation of a bulk crystal, in VASP, 2 runs (5 atoms): 19 to 89 s each on 16 vCPUs (AMD EPYC).", "PBEsol bands of a bulk crystal, in VASP (5 atoms): 315 s on 32 vCPUs (Intel Xeon).", "RPBE relaxation of a bulk crystal, in VASP, 2 runs (5 atoms): 21 to 83 s each on 16 vCPUs (AMD EPYC).", "RPBE bands of a bulk crystal, in VASP (5 atoms): 164 s on 32 vCPUs (AMD EPYC).", "PBEsol bands with spin–orbit coupling of a bulk crystal, in VASP (5 atoms): 662 s on 32 vCPUs (AMD EPYC).", "PBEsol relaxation of a film, in VASP, 2 runs (20 atoms): 390 to 1,042 s each on 16 vCPUs (Intel Xeon).", "r²SCAN relaxation of a film, in VASP (20 atoms): 943 s on 16 vCPUs (AMD EPYC).", "r²SCAN single point of a film, in VASP, 2 runs (20 atoms): 510 to 983 s each on 16 vCPUs (AMD EPYC, Intel Xeon).", "r²SCAN bands of a film, in VASP (20 atoms): 4,739 s on 16 vCPUs (Intel Xeon).", "r²SCAN single point of a bulk crystal, in VASP (5 atoms): 152 s on 16 vCPUs (Intel Xeon).", "PBEsol bands of a film, in VASP (20 atoms): 2,097 s on 16 vCPUs (AMD EPYC).", "PBEsol single point of a bulk crystal, in VASP (5 atoms): 56 s on 16 vCPUs (AMD EPYC).", "RPBE bands of a film, in VASP (20 atoms): 2,325 s on 16 vCPUs (AMD EPYC).", "RPBE single point of a bulk crystal, in VASP (5 atoms): 85 s on 16 vCPUs (Intel Xeon).", "PBEsol bands with spin–orbit coupling of a film, in VASP (20 atoms): 19,320 s on 16 vCPUs (Intel Xeon)."]}